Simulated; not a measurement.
{"formula": "LiMgCrO4", "space_group": "Cmcm", "property": "effective masses", "method": {"name": "r²SCAN+U without spin–orbit coupling or phonons, as the bare bands' conductivity masses, averaged over each edge's carriers at 300 K", "program": "The DFT code and BoltzTraP2 26.3.1"}, "notes": ["A carrier's mass is the harmonic mean over directions.", "The distance to the next band is the least at one k-point, among the states within 0.1 eV of the edge.", "The masses are averaged over magnetic domains.", "The moments are held in their order, which a real crystal may have lost at 300 K. Another order, even of nearly the same energy, can halve or double a heavy mass.", "These masses can depend strongly on the U, and with the same U two codes differed by a quarter in one of our tests. Real carriers in such a crystal may hop as small polarons, which are left out.", "The remaining notes are on the crystal's structure and ground state.", "r²SCAN+U can choose the wrong magnetic order, or give one to a crystal that really has none."], "caution": "Some of these results are doubtful; see the notes after them.", "values": {"electron_mass_mₑ": 11, "electron_masses_by_direction_mₑ": {"along c": 8.6, "along b": 11, "along a": 20}, "electron_density_of_states_mass_mₑ": 9.9, "effective_density_of_conduction_states_at_300_K_per_cm3": 7.8e+20, "distance_to_the_next_conduction_band_of_its_spin_eV": 0.02, "hole_mass_mₑ": 18, "hole_masses_by_direction_mₑ": {"along b": 10, "along a": 24, "along c": 31}, "hole_density_of_states_mass_mₑ": 14, "effective_density_of_valence_states_at_300_K_per_cm3": 1.3e+21, "distance_to_the_next_valence_band_of_its_spin_eV": 0.0}, "structure": {"cell": {"a": 5.559, "b": 8.523, "c": 6.228}, "sites": [["Li", "4c", 0, 0.3468, 0.25], ["Mg", "4a", 0, 0, 0], ["Cr", "4c", 0, 0.6503, 0.25], ["O", "8f", 0, 0.245, 0.526], ["O", "8g", 0.244, 0.52, 0.25]], "relaxed_in": "r²SCAN+U (U = 1 eV on Cr)", "starting_structure": "a calculated one from the Open Quantum Materials Database"}, "ground_state": {"method": "r²SCAN+U", "program": "dft", "energy_above_hull_meV_per_atom": 59, "magnetic_order": "antiferromagnetic"}, "notes_on_the_results": {"notes": ["The gap of these bands, 0.72 eV, is well under HSE06's, 2.51, but HSE06 can overstate the gaps of such compounds, so either may be the nearer.", "The magnetic cell is twice as large as the crystal's primitive cell. That folds the bands, so the next band can be the same one, brought from another wavevector.", "The remaining notes are on the crystal's structure and ground state.", "In our tests on oxides of tetravalent or pentavalent Cr, so narrow a gap in r²SCAN with a U was typically a quarter of HSE06's. So it may be several times too narrow, though the only one that we could set against measurement was too wide."], "on_the_method": {"known_error": "We have no test on magnets or on bands as narrow as its electrons' and holes', whose masses depend strongly on the functional and the U, and whose real carriers often hop as small polarons."}}, "run_times": {"this_property": ["r²SCAN+U single point with band energies, 5 runs (28 atoms, 144 k-points, spin-polarised): from 27 s (bands at 1 k-point) to 2.7 min (bands at 320 k-points) on 16 vCPUs (Intel Xeon), summing to 6.2 min.", "BoltzTraP2, band interpolation and Boltzmann transport (28 atoms, 8 bands, 186 irreducible k-points): 6 s on 4 vCPUs (AMD EPYC).", "Together these used 1.7 vCPU-hours."]}}